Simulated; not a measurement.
{"formula": "Sr3Ac2UP6", "space_group": "C2/m", "property": "band gap", "method": {"name": "HSE06, without phonons or spin–orbit coupling, but for the values that name the coupling", "program": "dft", "known_error": "In our three tests on gaps that end in an empty f level, HSE06 without spin–orbit coupling lay 0 to 1.1 eV above the measured optical gap."}, "notes": ["The change that spin–orbit coupling makes to the gap is from HSE06 made self-consistent with it.", "Coordinates of k are in the reciprocal axes of the conventional cell."], "values": {"band_gap_eV": 1.32, "gap_type": "indirect, but nearly direct", "valence_top_at": "zone-boundary point k = (0, 1, 0.5)", "conduction_bottom_at": "zone-boundary point k = (0, 1, 0)", "least_direct_gap_eV": 1.35, "least_direct_gap_at": "zone-boundary point k = (0, 1, 0.5)", "band_gap_with_spin_orbit_eV": 1.15, "gap_type_with_spin_orbit": "indirect", "least_direct_gap_with_spin_orbit_eV": 1.21}, "structure": {"cell": {"a": 7.491, "b": 12.955, "c": 7.444, "beta": 109.82}, "sites": [["Sr", "2a", 0, 0, 0], ["Sr", "4g", 0, 0.3307, 0], ["Ac", "4h", 0, 0.1664, 0.5], ["U", "2d", 0, 0.5, 0.5], ["P", "4i", 0.2789, 0, 0.7219], ["P", "8j", 0.2252, 0.3504, 0.7271]], "relaxed_in": "r²SCAN+rVV10", "starting_structure": "a calculated one from the Alexandria database"}, "ground_state": {"method": "r²SCAN+rVV10", "program": "dft", "energy_above_hull_meV_per_atom": 54, "band_gap_eV": 0.73, "band_gap_with_spin_orbit_eV": 0.62, "magnetic_order": "none"}, "notes_on_the_results": {"notes": ["The coupling changes the ground state's gap by at most a third, and on average narrows its direct gaps by under a third of the least one, so the bands are taken not to be inverted by it."]}, "run_times": {"this_property": ["HSE06 single point with band energies (12 atoms, 60 k-points, bands at 7 k-points): 8.5 min on 32 vCPUs (Intel Xeon).", "HSE06 single point with band energies, 2 runs (12 atoms): 4.9 min (18 k-points, bands at 7 k-points) and 7.1 min (3×3×3 k-mesh, bands at 8 k-points) on 16 vCPUs (Intel Xeon).", "HSE06+SOC single point with band energies (12 atoms, 3×3×3 k-mesh, bands at 3 k-points): 18 min on 32 vCPUs (Intel Xeon).", "Together these used 17 vCPU-hours."]}}